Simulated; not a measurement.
{"what": "The passage of one Ag atom through monolayer 1T-PtS₂ with one S vacancy in the upper face.", "series": ["Metals through monolayer 1T-PtS₂ with one S vacancy in the upper face (the metal changes)", "Ag through openings in monolayer 1T-PtS₂ (the opening changes)", "Ag through sheets with one chalcogen vacancy in the upper face (the sheet changes)"], "method": "Plane-wave PAW DFT in our DFT code, with a smooth cutoff about 570 eV, Gaussian smearing of 0.01 eV, a dipole correction and a search for lower electronic states at each minimum and top. Structures, and every value that names no other method, are from r²SCAN+rVV10 on Γ alone, at its own lattice constant. The values of HSE06+rVV10, rev-vdW-DF2, RPBE are single points at those structures, and not their own minima or saddles. HSE06's rVV10 has our DFT code's own fitted damping. RPBE has no dispersion. Each value under energies includes the change that r²SCAN+rVV10 gave on a Γ-centred 3×3 k-mesh. The periodic cell is neutral, with one guest, and the sheet free-standing, with no substrate, metal film or field. Energies are static, with no zero-point or thermal terms, and with collinear spin and no spin–orbit coupling.", "search": "The learned potential PET-MAD-S 1.6 proposed the structures: it dropped the atom on up to ten spots of each face (or of one, where they're alike) and put it at 16 random places in the sheet, all within 2.6 Å of the defect's middle, and relaxed 14 ways through, of which 1 had its minima relaxed in DFT. The minima and tops given here were then relaxed in r²SCAN+rVV10, with every atom free and the cell fixed, the tops by a climbing elastic band. The atom was also dropped into the widest channel in r²SCAN+rVV10 itself. The path is the lowest over all those hops, which may be joined through copies by symmetry. Hops that looked far lower than the highest weren't climbed. No path was tried on which the atom stays behind in place of one of the sheet's, so a lower route may exist.", "lab_check": "The barriers are unchecked, as we found no measured one for a metal's passage through a known opening. Against related measurements, mostly on supported sheets or bulk crystals, r²SCAN+rVV10 missed two of our marks. Taking a top under the free atom's energy plus 0.3 eV as passable, it gave 4 of 5 reported outcomes (3 of them inferred with DFT's help), but not the only one that was blocked, Au at bilayer silica. For K on graphene it gave a binding 46% (0.46 eV) stronger, and a height just over 7% lower, than those on graphite, against marks of 25% and 7%. It met our marks on 6 bond lengths in graphene's holes (1.2% off on average; 4 are EXAFS fits of N-doped carbon powders) and on adatoms' sites and magnetism (5 of 6 right, but not Co's site).", "known_errors": "The search can miss a lower path or minimum. A second one, with other random starts and twice the effort, moved 5 of 58 random cases' barriers by over 0.1 eV: one down by 0.4 eV (53%), and four up by 8 to 14%. Another learned potential led DFT to a barrier over 0.1 eV lower in 2 of 27 (by 4 to 5%), and to such a deeper minimum in 1 of 28 (by 7% of its binding). Cells about twice as large moved 10 barriers by 0.05 eV on average (1.5% of their mean, but 45% of the smallest), and their binding energies by up to 7%, though the cases that depend most on the k-mesh weren't among them. In 4 cases VASP, on the same structures, differed by up to 0.02 eV in the barrier (at most 8%) and up to 0.13 eV in the binding energy (29% of that one).", "definitions": "A minimum counts if the guest has pulled none of the sheet's atoms from its place and lies within 3.4 Å of the defect's axis, or else only where no other was found. A landing is the lowest such one that an atom dropped from that side relaxed into, which can lie within the sheet, or at which the proposed paths stopped at over 1.8 Å from the middle on that side, if the way from there has the same top. A barrier is the path's top over that landing, so it leaves out the energy to get away again afterwards. The binding energy is the free atom's and the empty sheet's, less that of the deepest minimum that counts, which needn't lie on the path. A height is over the sheet's middle plane, as that lies about the atom. The solid metal is fcc Ag.", "empty_sheet": {"cell": "Pt16S31", "unstrained_lattice_constant_A": 3.524, "faces_are_alike": false, "widest_straight_channel_radius_to_the_nuclei_A": 1.98, "cell_moment_muB": {"r²SCAN+rVV10": 0.0, "HSE06+rVV10": 0.0, "rev-vdW-DF2": 0.0, "RPBE": 0.0}, "highest_filled_and_lowest_empty_level_from_the_upper_vacuum_eV": {"r²SCAN+rVV10": [-6.29, -5.02], "HSE06+rVV10": [-6.51, -4.86]}, "about": "This is the lowest form that was found from starts near the plain cut. One whose atoms have hopped to other sites could be lower.", "largest_move_as_the_opening_relaxed_A": 0.09}, "free_atom_moment_muB": {"r²SCAN+rVV10": 1.0, "HSE06+rVV10": 1.0, "rev-vdW-DF2": 1.0, "RPBE": 1.0}, "energies": {"barrier_from_above_eV": {"r²SCAN+rVV10": 3.03, "HSE06+rVV10": 3.26, "rev-vdW-DF2": 2.78, "RPBE": 2.75}, "barrier_from_below_eV": {"r²SCAN+rVV10": 2.17, "HSE06+rVV10": 2.5, "rev-vdW-DF2": 2.0, "RPBE": 2.15}, "binding_energy_eV": {"r²SCAN+rVV10": 2.82, "HSE06+rVV10": 2.71, "rev-vdW-DF2": 2.32, "RPBE": 1.5}, "top_over_the_free_atom_eV": {"r²SCAN+rVV10": 0.21, "HSE06+rVV10": 0.55, "rev-vdW-DF2": 0.46, "RPBE": 1.25}, "deepest_minimum_over_the_solid_metal_eV": {"r²SCAN+rVV10": 0.35}, "top_over_the_solid_metal_eV": {"r²SCAN+rVV10": 3.38}, "deepest_minimum_over_an_adatom_on_the_perfect_sheet_eV": {"r²SCAN+rVV10": -1.43, "HSE06+rVV10": -1.51, "rev-vdW-DF2": -1.2, "RPBE": -0.98}, "top_over_an_adatom_on_the_perfect_sheet_eV": {"r²SCAN+rVV10": 1.6, "HSE06+rVV10": 1.75, "rev-vdW-DF2": 1.59, "RPBE": 1.78}}, "agreement": {"barrier_from_above": "The 4 functionals span 0.51 eV (17% of r²SCAN+rVV10's value), and agree on the sign.", "binding_energy": "The 4 functionals span 1.32 eV (47% of r²SCAN+rVV10's value), and agree on the sign.", "top_over_the_free_atom": "The 4 functionals span 1.04 eV (495% of r²SCAN+rVV10's value), and agree on the sign."}, "rates": {"about": "log₁₀ of the passages a second of an atom at the upper landing, by Arrhenius's law with an assumed, and not calculated, attempt frequency of 10¹³ per second. It leaves out getting away on the far side, and the atom's leaving by easier ways.", "at_100_C": {"r²SCAN+rVV10": -27.9, "HSE06+rVV10": -31.0, "rev-vdW-DF2": -24.5, "RPBE": -24.1, "spread_in_decades": 6.9}, "at_400_C": {"r²SCAN+rVV10": -9.7, "HSE06+rVV10": -11.4, "rev-vdW-DF2": -7.8, "RPBE": -7.6, "spread_in_decades": 3.8}}, "landing_from_above": {"height_A": 1.72, "nearest_neighbours_A": {"Pt": [2.66, 2.66, 2.69]}, "guest_hirshfeld_moment_muB": 0.06, "guest_bader_charge_e": 0.35, "largest_move_of_a_sheet_atom_A": 0.2, "cell_moment_muB": {"r²SCAN+rVV10": 1.0, "HSE06+rVV10": 1.0, "rev-vdW-DF2": 1.0, "RPBE": 1.0}, "highest_filled_and_lowest_empty_level_from_the_upper_vacuum_eV": {"r²SCAN+rVV10": [-5.15, -4.86], "HSE06+rVV10": [-5.49, -4.76]}}, "landing_from_below": {"height_A": -2.57, "nearest_neighbours_A": {"S": [2.4, 2.65, 2.66], "Pt": [2.78]}, "guest_hirshfeld_moment_muB": 0.03, "guest_bader_charge_e": 0.5, "sheet_bonds_opened": ["Pt–S from 2.40 to 3.32 Å"], "largest_move_of_a_sheet_atom_A": 0.71, "cell_moment_muB": {"r²SCAN+rVV10": 1.0, "HSE06+rVV10": 1.0, "rev-vdW-DF2": 1.0, "RPBE": 1.0}, "highest_filled_and_lowest_empty_level_from_the_upper_vacuum_eV": {"r²SCAN+rVV10": [-5.82, -5.48], "HSE06+rVV10": [-6.11, -5.39]}}, "top_of_the_path": {"height_A": -0.74, "nearest_neighbours_A": {"S": [2.34, 2.35, 2.54], "Pt": [2.66]}, "guest_hirshfeld_moment_muB": 0.04, "guest_bader_charge_e": 0.44, "sheet_bonds_opened": ["Pt–S from 2.34 to 4.24 Å", "Pt–S from 2.34 to 4.11 Å", "Pt–S from 2.40 to 3.04 Å"], "largest_move_of_a_sheet_atom_A": 1.82, "cell_moment_muB": {"r²SCAN+rVV10": 1.0, "HSE06+rVV10": 1.0, "rev-vdW-DF2": 1.0, "RPBE": 1.0}, "highest_filled_and_lowest_empty_level_from_the_upper_vacuum_eV": {"r²SCAN+rVV10": [-6.08, -5.85], "HSE06+rVV10": [-6.44, -5.72]}, "energy_of_bending_the_sheet_alone_eV": 4.92}, "path": {"about": "From above to below, in r²SCAN+rVV10, without the finer mesh. Energies count from the landing from above, and the images' include the smearing's entropy.", "steps": [{"minimum_eV": 0.0, "height_A": 1.72, "nearest_neighbours_A": {"Pt": [2.66, 2.66, 2.69]}}, {"hop": "climbed", "top_eV": 2.72, "images_height_A": [1.72, 1.67, 1.49, 1.02, 0.48, -0.32, -1.14], "images_eV": [0.0, 0.86, 2.72, 2.56, 2.46, 2.35, 2.28], "images_cell_moment_muB": [1.0, 1.0, 1.0, 1.0, 1.0, 1.0, 1.0]}, {"minimum_eV": 2.28, "height_A": -1.14, "nearest_neighbours_A": {"S": [2.32, 2.32, 2.67], "Pt": [2.75, 2.97, 2.97]}}, {"hop": "climbed", "top_eV": 2.95, "images_height_A": [-1.14, -1.08, -1.06, -0.74, -0.59], "images_eV": [2.28, 2.35, 2.7, 2.95, 2.64], "images_cell_moment_muB": [1.0, 1.0, 1.0, 1.0, 1.0]}, {"minimum_eV": 2.64, "height_A": -0.59, "nearest_neighbours_A": {"S": [2.38, 2.38, 2.55], "Pt": [2.71]}}, {"hop": "climbed", "top_eV": 2.76, "images_height_A": [-0.59, -1.02, -2.2, -2.02, -2.24, -2.57], "images_eV": [2.64, 2.76, 2.56, 2.21, 1.59, 0.87], "images_cell_moment_muB": [1.0, 1.0, 1.0, 1.0, 1.0, 1.0]}, {"minimum_eV": 0.87, "height_A": -2.57, "nearest_neighbours_A": {"S": [2.4, 2.65, 2.66], "Pt": [2.78]}}], "crosses_this_far_from_the_axis_A": 1.0}, "structures": {"about": "Cartesian positions in Å, from r²SCAN+rVV10, of the guest and of 24 of the sheet's atoms about its way.", "cell": [[14.094, 0.0, 0.0], [-7.047, 12.206, 0.0], [0.0, 0.0, 16.0]], "empty": ["Pt -1.71 0.99 -0.07", "S -1.75 -1.01 -1.29", "S -1.72 3.00 1.23", "S -3.53 2.04 -1.23", "Pt 0.00 -1.98 -0.07", "S 1.73 -2.99 1.23", "S 0.00 -4.08 -1.23", "Pt 1.71 0.99 -0.07", "S 3.46 -0.01 1.23", "S 1.75 -1.01 -1.29", "Pt 0.00 4.06 -0.02", "S 1.72 3.00 1.23", "S 0.00 2.02 -1.29", "S -1.77 5.08 -1.25", "Pt 3.51 -2.03 -0.02", "S 3.51 -4.07 -1.25", "Pt 5.26 1.01 0.03", "S 5.28 -1.01 -1.25", "Pt 3.51 4.05 0.02", "S 3.53 2.04 -1.23", "S 1.77 5.08 -1.25", "S -3.46 -0.01 1.23", "Pt -3.51 -2.03 -0.02", "S -1.73 -2.99 1.23"], "landing_from_above": ["Ag 0.02 -0.01 1.71", "Pt -1.75 1.01 -0.04", "S -1.73 -1.01 -1.25", "S -1.77 3.02 1.21", "S -3.67 2.12 -1.35", "Pt 0.03 -2.03 -0.02", "S 1.77 -3.03 1.26", "S -0.01 -4.10 -1.25", "Pt 1.77 0.99 -0.02", "S 3.51 -0.02 1.26", "S 1.77 -1.02 -1.25", "Pt 0.00 4.05 -0.01", "S 1.73 3.01 1.26", "S 0.01 2.00 -1.25", "S -1.76 5.08 -1.25", "Pt 3.53 -2.04 0.00", "S 3.52 -4.07 -1.24", "Pt 5.28 1.02 0.01", "S 5.29 -1.01 -1.24", "Pt 3.51 4.06 0.03", "S 3.55 2.06 -1.25", "S 1.77 5.08 -1.23", "S -3.50 0.02 1.21", "Pt -3.51 -2.02 -0.01", "S -1.74 -3.01 1.26"], "landing_from_below": ["Ag 2.12 1.22 -2.57", "Pt -1.78 0.97 -0.01", "S -1.79 -1.03 -1.22", "S -1.73 3.00 1.26", "S -3.55 2.03 -1.20", "Pt -0.05 -2.03 -0.01", "S 1.73 -3.00 1.26", "S -0.02 -4.09 -1.20", "Pt 1.62 0.93 0.15", "S 3.50 0.05 1.19", "S 1.70 -1.00 -1.19", "Pt 0.01 4.05 -0.01", "S 1.79 3.01 1.19", "S -0.02 1.97 -1.19", "S -1.77 5.07 -1.24", "Pt 3.51 -2.02 -0.01", "S 3.50 -4.07 -1.24", "Pt 5.30 1.03 -0.08", "S 5.27 -1.02 -1.28", "Pt 3.54 4.07 -0.08", "S 4.04 2.33 -1.64", "S 1.75 5.07 -1.28", "S -3.50 -0.03 1.30", "Pt -3.55 -2.05 0.03", "S -1.78 -3.01 1.30"], "top_of_the_path": ["Ag 1.33 0.71 -0.78", "Pt -1.79 1.05 -0.22", "S -1.76 -1.00 -1.43", "S -1.79 3.00 1.18", "S -3.59 2.06 -1.32", "Pt 0.01 -2.08 -0.27", "S 1.70 -3.04 1.13", "S -0.02 -4.17 -1.34", "Pt 2.29 1.33 1.62", "S 3.78 -0.29 1.46", "S 1.85 -1.43 -1.57", "Pt -0.05 4.12 0.01", "S 1.64 3.46 1.53", "S -0.26 2.31 -1.46", "S -1.80 5.09 -1.30", "Pt 3.54 -2.11 -0.05", "S 3.51 -4.12 -1.33", "Pt 5.29 0.95 0.08", "S 5.29 -1.03 -1.24", "Pt 3.47 4.08 0.10", "S 3.49 2.01 -1.09", "S 1.75 5.09 -1.20", "S -3.44 0.00 1.13", "Pt -3.50 -2.02 -0.11", "S -1.71 -2.97 1.12"]}, "run_times": ["relaxation with r²SCAN+rVV10 in our DFT code (3 atoms): 8 s on 8 vCPUs (AMD EPYC).", "starting structures, relaxed by the learned potential PET-MAD-S 1.6 (47 atoms): 30 s on 4 vCPUs (AMD EPYC).", "r²SCAN+rVV10 relaxations in our DFT code, with searches for lower electronic states, 21 runs (47 to 48 atoms): 68 to 336 s each on 16 vCPUs (AMD EPYC).", "a search for resting places and paths, by the learned potential PET-MAD-S 1.6 (48 atoms): 469 s on 8 vCPUs (AMD EPYC).", "r²SCAN+rVV10 climbing elastic band in our DFT code, with a search for lower electronic states at its top, 3 runs (48 atoms): 869 to 1,056 s each on 16 vCPUs (AMD EPYC).", "single points in our DFT code, with searches for lower electronic states, by r²SCAN+rVV10, rev-vdW-DF2, RPBE, 5 runs (1 to 48 atoms): 57 to 1,042 s each on 16 vCPUs (AMD EPYC).", "HSE06+rVV10 single point in our DFT code, started from r²SCAN+rVV10's, with searches for lower electronic states, 5 runs (1 to 48 atoms): 14 to 49 s each on one H200.", "single points in our DFT code, with searches for lower electronic states, by r²SCAN+rVV10 (47 atoms): 251 s on 16 vCPUs (AMD EPYC).", "r²SCAN+rVV10 relaxation of the solid metal in our DFT code (1 atoms): 18 s on 8 vCPUs (AMD EPYC)."]}